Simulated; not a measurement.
{"formula": "Nb4N5", "space_group": "I4/m", "property": "vacancy", "of": {"defect": "Nb vacancy", "charge": 0}, "method": {"name": "r²SCAN supercell, relaxed in a fixed cell", "program": "dft", "known_error": "In 25 pure metals the vacancy's energy was 0.3 eV from the measured one on average and up to 1.1 eV off; no alloy or metallic compound was checked, and of magnetic compounds only two oxides, whose O vacancies were 0.3 and 0.9 eV too high."}, "notes": ["It is in a supercell of 72 atoms that repeats every 9.7 Å.", "In the compound the chemical potential of Nb is at most its element's, and wherever it is lower, the vacancy costs less by as much."], "structure": {"cell": {"a": 6.879, "c": 4.28}, "sites": [["Nb", "8h", 0.1051, 0.2837, 0], ["N", "2a", 0, 0, 0], ["N", "8h", 0.1921, 0.5927, 0]], "relaxed_in": "r²SCAN", "starting_structure": "a measured one from the Crystallography Open Database"}, "values": {"formation_energy_with_its_atom_put_in_its_element_eV": 3.15, "the_same_with_no_atom_moved_eV": 4.78, "element_as": "bcc Nb (space group Im-3m)", "change_of_net_moment_muB": 0.0}, "ground_state": {"method": "r²SCAN", "program": "dft", "energy_above_hull_meV_per_atom": 26, "magnetic_order": "none"}, "notes_on_the_results": {"notes": ["Relaxing moves the nearest atoms: 6 N by between 0.03 Å inwards and 0.17 Å outwards.", "A learned potential (PET-OMat) gave DFT its first guess, and found no other low minimum by pushing the atoms around this vacancy."]}, "run_times": {"this_property": ["The learned potential PET-OMat, relaxations of a supercell with a vacancy (71 atoms, 1 defect position): 39 s on 16 vCPUs (AMD EPYC).", "r²SCAN relaxation in a fixed cell, 2 runs (3×3×3 k-mesh): 80 s (72 atoms, 7 steps) and 2.1 min (71 atoms, 9 steps) on 16 vCPUs (AMD EPYC).", "r²SCAN single point, 5 runs: from 28 s (9 atoms, 1,600 k-points) to 3.8 min (71 atoms, 200 k-points) on 16 vCPUs, summing to 8.6 min.", "r²SCAN single point (9 atoms, 216 k-points): 14 s on 4 vCPUs (Intel Xeon 6975P-C).", "Together these used 3.4 vCPU-hours.", "Its runs, timed or not, include those on the perfect crystal, but not any shared ones behind its element's energy."]}}